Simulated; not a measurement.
{"title": "On Ni(111) with an adatom, one Ni atom takes 2 Cl and then 1 TMEDA", "sort": "ligands on a metal's adatom", "process": "A model of a step in thermal atomic layer etching. Materials and reagents are varied systematically, so this pair needn't be a known or workable etch.", "surface": "Ni(111) with an adatom. The reacting atom is the added Ni. It starts with 3 Ni as neighbours.", "notation": "Each energy is that of its equation's right side less the left, so it's negative where energy is released. What isn't in square brackets is a gas. TMEDA is tetramethylethylenediamine.", "series": [{"series": "On metals with an adatom, a metal atom takes 2 Cl and then 1 TMEDA", "what_changes": "the surface", "here": "Ni(111) with an adatom"}, {"series": "On a face-centred cubic metal's (111) face with an adatom, a metal atom takes 2 Cl and then 1 TMEDA", "what_changes": "the metal", "here": "Ni"}, {"series": "On Ni(111) with an adatom, one Ni atom takes 2 Cl and then 1 of a neutral base", "what_changes": "the ligand", "here": "TMEDA"}], "method": {"slab": "The slab was cut from the crystal at r²SCAN+rVV10's lattice, with 3 atomic layers, of which the lowest is held at the bulk's places. One further atom sits where the crystal would go on. For this record DFT relaxed all but the 25 held atoms of the slab's 76 (Ni₇₆), in a periodic cell of 12.25 by 12.25 Å at 60° (1.30 nm²) that is 25 Å high.", "dft": "Plane-wave PAW DFT in our DFT code, with a cutoff of 570 eV (around which the plane waves fade out), a 3×3 mesh of k-points centred on Γ, Gaussian smearing of 0.1 eV and a dipole correction. Each gas is one molecule in a box, at the same cutoff. Structures were converged on r²SCAN+rVV10's own forces, to 0.03 eV/Å unless a doubt says otherwise, by our optimiser, in which a learned potential only chooses the next point. Each energy is then a single point with a search for lower electronic states, magnetic ones included. That search keeps the metal's magnetic order.", "search": "Each changed surface was searched with the potential PET-MAD-S 1.6, learned from r²SCAN without spin, with D3(BJ) added, in 144 to 336 relaxations from random starts, short hot dynamics and ligands placed anew. The lowest forms were then annealed and ranked again by a second learned potential, for further starts. Only forms in which every ligand is whole and bonded to the reacting atom, and no other metal atom has moved by over 1.6 Å, were counted. Each ligand also had to be no more than 0.3 Å further from the adatom than from the terrace. Molecules' shapes and spins were searched with the learned potential OrbMol-v2. DFT relaxed the lowest one or few of each, and its own lowest is given. A lower form may exist.", "crystal": "The bulk crystal is Ni in the space group Fm-3m, relaxed in r²SCAN+rVV10, with a 23×23×23 mesh of k-points."}, "known_errors": ["This sort of step hasn't been checked against measurements on surfaces.", "A search with twice the effort and another seed led DFT to a form of one of the changed surfaces over 0.1 eV lower in 11 of 46 repeated cases (by up to 1.33 eV). Those repeats were made without any deeper search. On halides, slabs with 1.5 to 2.1 times the atoms changed 12 cases' energies by 0.076 eV on average (2.1% of their mean size), and by at most 0.22. VASP, on the same structures and where it found the same total moments, changed 26 cases' energies by 0.035 eV on average (1.3% of their mean size), and by at most 0.18. A finer k-mesh changed 24 cases' energies by 0.007 eV on average (0.2% of their mean size), and by at most 0.08.", "Molecules and crystals passed our check of the changes between like cases, against measured or tabulated enthalpies, which include the vibrations that these energies lack. r²SCAN+rVV10's mean errors, with their shares of the enthalpies' mean size, were 0.17 eV (5%) for 19 sublimations of halides, 0.10 eV (9%) for 13 gaseous dimers and adducts, 0.31 eV (33%) for 9 gas reactions that each exchange two to four F for Cl (half of it from InF₃ alone) and 0.33 eV (35%) for 4 reactions that form gaseous acetylacetonates. In the first two groups its values mostly lie above the enthalpies. On r²SCAN+rVV10's structures the four shares were 4, 8, 50 and 52% in HSE06-D3(BJ); 11, 10, 39 and 46% in rev-vdW-DF2; 43, 42, 41 and 53% in RPBE; 4, 5, 35 and 24% in ωB97M-V.", "Energies are electronic ones, extrapolated to no smearing, with no zero-point, thermal or entropy terms and no spin–orbit coupling. They hold for this slab and coverage, and the slab's size wasn't varied for this case.", "These are differences between minima. No barrier was calculated, nor any decomposition of the ligands, and each gas is the one written molecule, though some would condense or form larger ones."], "values": [{"quantity": "energy to take up the last ligand", "definition": "[the surface with 2 Cl on its Ni atom] + TMEDA → [the surface with 2 Cl and 1 TMEDA on its Ni atom]", "eV": {"r²SCAN+rVV10": -1.97, "rev-vdW-DF2": -1.57, "RPBE": 0.45}}, {"quantity": "energy for the atom to leave with its ligands", "definition": "[the surface with 2 Cl and 1 TMEDA on its Ni atom] → [the surface without its Ni atom] + NiCl₂(TMEDA)", "eV": {"r²SCAN+rVV10": 2.81, "rev-vdW-DF2": 2.79, "RPBE": 0.22}, "agreement": "The 2 methods with dispersion agree on the sign, and span 0.02 eV, or 1% of r²SCAN+rVV10's value. RPBE, without dispersion, has the same sign as r²SCAN+rVV10."}, {"quantity": "energy of the whole removal from this site", "definition": "[the starting surface] + 2 HCl + TMEDA → [the surface without its Ni atom] + NiCl₂(TMEDA) + H₂", "eV": {"r²SCAN+rVV10": -2.71, "rev-vdW-DF2": -1.68, "RPBE": -1.35}, "agreement": "The 2 methods with dispersion agree on the sign, and span 1.03 eV, or 38% of r²SCAN+rVV10's value. RPBE, without dispersion, has the same sign as r²SCAN+rVV10."}, {"quantity": "energy of the whole removal from the bulk crystal", "definition": "[one Ni atom's share of the bulk crystal] + 2 HCl + TMEDA → NiCl₂(TMEDA) + H₂", "eV": {"r²SCAN+rVV10": -1.4, "rev-vdW-DF2": -0.54, "RPBE": -0.35}, "agreement": "The 2 methods with dispersion agree on the sign, and span 0.86 eV, or 61% of r²SCAN+rVV10's value. RPBE, without dispersion, has the same sign as r²SCAN+rVV10."}], "notes": ["In the search for the surface with 2 Cl and 1 TMEDA on its Ni atom, the learned potential met a form 0.69 eV below its own lowest, in which a ligand was no longer bonded to the reacting atom, and which DFT didn't calculate (DFT met a form 0.32 eV lower in which a ligand was no longer bonded to the reacting atom). That form was passed over, so the state may be metastable."], "states": {"about": "All of these are r²SCAN+rVV10's, unless a key names another method. An atom's number is its place in the cell, and a bonded neighbour is any atom within about 1.3 times the sum of the covalent radii. Atoms' moments are Hirshfeld's. Where a molecule has no bound empty level, its LUMO is a state of its box. A d band's centre is taken from 10 eV below the Fermi level to 5 eV above. The dipole is the whole cell's, and is positive where its positive end is on top. Numbers differ from state to state. Positions are those of the reacting atom, its ligands and their bonded neighbours, or of the atoms around a vacancy, with the vacuum along +z.", "each": [{"state": "the starting surface", "formula": "Ni₇₆", "bonded_neighbours_Å": {"Ni76": "Ni68 2.29, Ni63 2.29, Ni64 2.29"}, "bonds_that_tie_it_to_the_surface_Å": {"Ni76": [2.29, 2.29, 2.29]}, "bader_charges_e": {"Ni76": 0.11}, "moments_muB": {"cell": 57.76, "Ni76": 0.97}, "work_function_eV": 4.6, "d_band_centres_from_the_fermi_level_eV": {"Ni76": -1.44}, "cell's_moment_by_method_muB": {"r²SCAN+rVV10": 57.8, "rev-vdW-DF2": 52.6, "RPBE": 52.8}, "dipole_e_Å": 0.22, "positions_Å": "Ni63 7.34 4.24 9.96; Ni64 9.81 4.24 9.96; Ni68 8.58 6.38 9.96; Ni76 8.57 4.95 11.76"}, {"state": "the surface with 2 Cl on its Ni atom", "formula": "Ni₇₆Cl₂", "other_starts_relaxed_by_dft_lie_higher_by_eV": [0.0, 0.0, 0.0, 0.0], "bonded_neighbours_Å": {"Ni76": "Cl77 2.15, Cl78 2.15, Ni63 2.35, Ni68 2.36"}, "bonds_that_tie_it_to_the_surface_Å": {"Ni76": [2.35, 2.36]}, "ligands'_bonds_to_metal_atoms_Å": ["Cl: Cl77–Ni67 2.27, Cl77–Ni76 2.15", "Cl: Cl78–Ni64 2.28, Cl78–Ni76 2.15"], "rise_from_its_starting_place_Å": 0.17, "bader_charges_e": {"Ni76": 0.49, "Cl77": -0.54, "Cl78": -0.54, "sum over the ligands": -1.08}, "moments_muB": {"cell": 57.44, "Ni76": 0.7, "Cl77": 0.03, "Cl78": 0.03}, "work_function_eV": 5.01, "d_band_centres_from_the_fermi_level_eV": {"Ni76": -1.54}, "dipole_e_Å": -0.07}, {"state": "the surface with 2 Cl and 1 TMEDA on its Ni atom", "formula": "Ni₇₆C₆H₁₆N₂Cl₂", "other_starts_relaxed_by_dft_lie_higher_by_eV": [0.17], "bonded_neighbours_Å": {"Ni76": "N78 2.15, Cl77 2.24, Cl102 2.34, Ni64 2.34, Ni69 2.47, Ni68 2.66"}, "bonds_that_tie_it_to_the_surface_Å": {"Ni76": [2.34, 2.47, 2.66]}, "ligands'_bonds_to_metal_atoms_Å": ["Cl: Cl77–Ni65 2.32, Cl77–Ni76 2.24", "TMEDA: N78–Ni76 2.15, N83–Ni62 2.24", "Cl: Cl102–Ni68 2.39, Cl102–Ni73 2.39, Cl102–Ni76 2.34"], "rise_from_its_starting_place_Å": 0.18, "bader_charges_e": {"Ni76": 0.6, "Cl77": -0.6, "N78": -1.03, "N83": -1.0, "Cl102": -0.59, "sum over the ligands": -1.08}, "moments_muB": {"cell": 57.66, "Ni76": 1.0, "Cl77": 0.06, "N78": 0.03, "N83": 0.03, "Cl102": 0.07}, "work_function_eV": 3.51, "d_band_centres_from_the_fermi_level_eV": {"Ni76": -1.81}, "cell's_moment_by_method_muB": {"r²SCAN+rVV10": 57.7, "rev-vdW-DF2": 52.4, "RPBE": 52.5}, "dipole_e_Å": 1.02, "positions_Å": "Ni62 4.91 4.24 10.20; Ni64 9.78 4.23 9.90; Ni65 12.25 4.24 10.11; Ni68 8.59 6.37 10.00; Ni69 11.05 6.36 9.92; Ni73 9.80 8.50 10.03; Ni76 10.07 5.34 11.94; Cl77 11.99 4.28 12.41; N78 8.68 4.38 13.27; C79 8.96 4.89 14.62; C80 8.90 2.93 13.25; C81 7.31 4.77 12.83; C82 6.17 3.80 13.09; N83 4.91 4.24 12.44; C84 3.86 3.28 12.86; C85 4.50 5.57 12.93; H86 9.99 4.62 14.89; H87 8.86 5.97 14.64; H88 8.28 4.45 15.37; H89 8.30 2.42 14.01; H90 8.64 2.52 12.26; H91 9.96 2.73 13.42; H92 7.11 5.75 13.26; H93 7.35 4.95 11.74; H94 6.40 2.81 12.69; H95 5.98 3.69 14.17; H96 2.90 3.56 12.42; H97 3.77 3.26 13.95; H98 4.12 2.28 12.50; H99 5.18 6.34 12.56; H100 4.48 5.59 14.03; H101 3.50 5.80 12.55; Cl102 9.09 7.46 12.06"}, {"state": "TMEDA", "formula": "C₆H₁₆N₂", "bader_charges_e": {"N6": -1.03}}, {"state": "the surface without its Ni atom", "formula": "Ni₇₅", "moments_muB": {"cell": 57.36}, "work_function_eV": 4.89, "dipole_e_Å": 0.0}, {"state": "NiCl₂(TMEDA)", "formula": "NiC₆H₁₆N₂Cl₂", "other_starts_relaxed_by_dft_lie_higher_by_eV": [0.55], "bonded_neighbours_Å": {"Ni1": "N9 2.07, N4 2.07, Cl3 2.19, Cl2 2.19"}, "bader_charges_e": {"Ni1": 1.08, "Cl2": -0.69, "Cl3": -0.69, "N4": -1.04, "N9": -1.04}, "moments_muB": {"molecule": 2.0, "Ni1": 1.63}, "homo_lumo_gap_eV": {"r²SCAN+rVV10": 2.33}, "positions_Å": "Ni1 7.78 9.79 9.81; Cl2 6.06 8.75 8.94; Cl3 8.22 11.63 10.92; N4 9.24 9.70 8.34; C5 10.16 10.85 8.40; C6 8.66 9.62 6.99; C7 9.95 8.44 8.67; C8 10.13 8.31 10.17; N9 8.82 8.32 10.84; C10 8.17 7.00 10.74; C11 8.99 8.65 12.27; H12 10.61 10.93 9.39; H13 9.60 11.76 8.21; H14 10.95 10.73 7.64; H15 7.95 8.80 6.95; H16 9.45 9.49 6.24; H17 8.12 10.55 6.78; H18 9.34 7.62 8.29; H19 10.92 8.41 8.16; H20 10.68 7.39 10.40; H21 10.70 9.15 10.55; H22 7.18 7.06 11.20; H23 8.77 6.24 11.25; H24 8.02 6.73 9.70; H25 8.01 8.68 12.74; H26 9.44 9.64 12.36; H27 9.61 7.90 12.77"}, {"state": "HCl", "formula": "HCl", "bonded_neighbours_Å": {"H1": "Cl2 1.28"}, "bader_charges_e": {"H1": 0.29, "Cl2": -0.29}}, {"state": "H₂", "formula": "H₂", "bonded_neighbours_Å": {"H1": "H2 0.74"}, "bader_charges_e": {"H1": 0.0, "H2": 0.0}}]}, "run_times": ["r²SCAN+rVV10 relaxation in our DFT code, with the learned potential PET-MAD choosing the steps, 10 runs (75 to 102 atoms): 393 to 2,094 s each on 32 vCPUs (AMD EPYC, Intel Xeon).", "r²SCAN+rVV10 single point in our DFT code, with a search for lower electronic states, 10 runs (75 to 102 atoms): 410 to 887 s each on 32 vCPUs (AMD EPYC, Intel Xeon).", "rev-vdW-DF2 single point in our DFT code, with a search for lower electronic states, 4 runs (75 to 102 atoms): 137 to 259 s each on 32 vCPUs (AMD EPYC).", "RPBE single point in our DFT code, with a search for lower electronic states, 4 runs (75 to 102 atoms): 139 to 550 s each on 32 vCPUs (AMD EPYC, Intel Xeon).", "search for low forms with the learned potential PET-MAD and D3(BJ), 4 runs (75 to 102 atoms): 993 to 3,653 s each on 16 vCPUs (AMD EPYC).", "anneals by molecular dynamics, and relaxations with a learned potential, and not DFT, 3 runs (75 to 102 atoms): 42 to 129 s each on one shared H100.", "search for a molecule's low forms with the learned potential OrbMol-v2, 4 runs (2 to 27 atoms): 9 to 119 s each on 8 vCPUs (AMD EPYC).", "r²SCAN+rVV10 relaxation of a molecule in our DFT code, with the learned potential OrbMol-v2 choosing the steps, 5 runs (2 to 27 atoms): 10 to 252 s each on 16 vCPUs (AMD EPYC).", "r²SCAN+rVV10 single point of a molecule in our DFT code, with a search for lower electronic states, 3 runs (2 to 24 atoms): 37 to 62 s each on 8 vCPUs (AMD EPYC).", "rev-vdW-DF2 single point of a molecule in our DFT code, with a search for lower electronic states, 3 runs (2 to 24 atoms): 16 to 32 s each on 8 vCPUs (AMD EPYC).", "RPBE single point of a molecule in our DFT code, with a search for lower electronic states, 3 runs (2 to 24 atoms): 8 to 18 s each on 8 vCPUs (AMD EPYC).", "r²SCAN+rVV10 single point of a molecule in our DFT code, with a search for lower electronic states, 2 runs (27 atoms): 166 to 415 s each on 16 vCPUs (AMD EPYC).", "rev-vdW-DF2 single point of a molecule in our DFT code, with a search for lower electronic states (27 atoms): 91 s on 16 vCPUs (AMD EPYC).", "RPBE single point of a molecule in our DFT code, with a search for lower electronic states (27 atoms): 61 s on 16 vCPUs (AMD EPYC).", "r²SCAN+rVV10 single point of the bulk crystal in our DFT code, with a search for lower electronic states (1 atoms): 4 s on 16 vCPUs (AMD EPYC).", "rev-vdW-DF2 single point of the bulk crystal in our DFT code, with a search for lower electronic states (1 atoms): 5 s on 16 vCPUs (AMD EPYC).", "RPBE single point of the bulk crystal in our DFT code, with a search for lower electronic states (1 atoms): 5 s on 16 vCPUs (AMD EPYC)."]}